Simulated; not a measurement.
{"material": "amorphous Al₆₅Si₁₆Hf₁₀Zr₉ oxide", "nominal_atomic_percent": {"Al": 24.3, "Hf": 3.74, "O": 62.62, "Si": 5.98, "Zr": 3.36}, "how_its_cells_were_made": "The learned potential PET-MAD-S 1.6 cooled 6 melts of about 99 atoms (starting temperature 3000 to 3500 K) at 67 to 76 K/ps, with its pressure corrected to DFT's, to 45% of their starting temperature, and then to 300 K in a few ps. VASP, in r²SCAN+rVV10 without spin, then relaxed each glass's atoms and volume at 0 K. Springs kept the hot anions from pairing. So fast a quench leaves more disorder than a real glass has, and the composition may really crystallise or unmix.", "cell": "Number 5 of 6. One cell's values scatter about the glass's.", "atoms_in_the_cell": {"Al": 24, "Hf": 4, "O": 62, "Si": 6, "Zr": 3}, "structure": {"method": "A learned potential's quench, last relaxed in r²SCAN+rVV10 by our DFT code.", "cubic_cell_side_angstrom": 10.475, "positions_angstrom": {"Al": [[2.1, 4.53, 2.67], [4.45, 7.27, 6.99], [7.01, 3.23, 6.65], [8.74, 5.76, 2.62], [3.18, 4.78, 5.28], [5.26, 10.04, 0.26], [4.78, 4.28, 7.43], [6.39, 2.25, 9.52], [7.34, 0.36, 7.24], [3.43, 0.09, 3.19], [0.39, 6.29, 4.68], [1.12, 9.67, 1.16], [8.98, 2.51, 9.09], [4.74, 4.8, 2.16], [5.42, 1.67, 1.98], [4.43, 6.17, 9.88], [9.78, 2.83, 1.99], [0.73, 0.41, 3.84], [2.33, 8.7, 5.54], [9.07, 8.44, 3.14], [6.28, 7.39, 1.59], [8.75, 4.81, 10.18], [0.98, 3.23, 8.6], [9.26, 7.67, 0.37]], "Hf": [[8.41, 0.79, 4.19], [8.66, 0.14, 0.92], [7.52, 6.23, 5.64], [9.54, 8.65, 6.2]], "O": [[8.52, 10.31, 6.05], [3.41, 7.63, 4.7], [4.78, 9.81, 4.27], [9.2, 2.03, 0.43], [8.2, 6.44, 9.91], [1.21, 3.72, 6.96], [1.8, 0.21, 2.4], [6.67, 1.63, 3.35], [5.33, 5.99, 0.96], [4.37, 10.15, 9.27], [6.24, 3.51, 4.98], [3.76, 5.69, 6.71], [3.9, 3.34, 6.06], [2.12, 0.27, 8.17], [8.25, 7.82, 4.66], [2.33, 2.85, 9.58], [6.86, 1.45, 5.95], [5.75, 2.79, 7.88], [10.06, 6.76, 3.22], [8.06, 7.25, 1.84], [10.38, 9.48, 7.79], [8.64, 3.01, 3.64], [3.34, 8.7, 7.12], [2.26, 8.44, 0.9], [4.05, 1.79, 3.42], [6.45, 5.01, 6.92], [3.76, 4.79, 3.6], [0.01, 1.68, 8.41], [1.94, 6.1, 2.0], [3.4, 4.04, 1.24], [7.74, 1.26, 8.68], [10.04, 9.55, 4.24], [9.48, 5.43, 5.45], [5.24, 7.02, 8.57], [5.56, 7.51, 3.12], [0.86, 3.35, 2.55], [7.9, 9.85, 2.75], [7.56, 3.59, 9.68], [4.36, 4.5, 9.21], [2.21, 10.25, 4.73], [7.4, 5.2, 3.64], [8.74, 3.18, 6.91], [1.51, 4.93, 4.62], [9.98, 8.94, 1.59], [9.79, 1.04, 2.57], [2.76, 6.39, 9.94], [6.0, 3.56, 2.22], [8.3, 7.34, 7.19], [5.71, 7.54, 5.73], [0.4, 10.43, 10.25], [4.49, 0.09, 1.71], [4.3, 0.61, 6.77], [0.87, 7.69, 5.66], [5.98, 8.46, 0.27], [6.55, 9.43, 7.79], [9.05, 4.52, 1.45], [10.41, 1.58, 4.95], [4.87, 2.35, 0.09], [0.25, 6.82, 0.09], [8.45, 9.05, 10.03], [10.05, 4.01, 9.3], [6.63, 0.82, 0.54]], "Si": [[0.6, 0.17, 8.66], [7.02, 3.45, 3.55], [3.6, 10.2, 7.89], [1.78, 6.92, 0.63], [4.92, 8.19, 4.39], [3.65, 3.39, 10.25]], "Zr": [[7.12, 7.94, 8.85], [10.29, 3.46, 5.67], [4.9, 1.72, 5.25]]}}, "density": {"method": "The volume that VASP's r²SCAN+rVV10 gave after the learned potential's quench.", "known_error": "It was 4% from the measured density (root mean square) in 45 oxide glasses and dense films.", "g_per_cm3": 4.04}, "thermal_conductivity": {"method": "Calculated by the harmonic theory of Allen and Feldman, in r²SCAN+rVV10 without spin, by our plane-wave PAW DFT code. That relaxed the cell's atoms again at its volume, to 0.003 eV/Å, and found its force constants by perturbation theory, at 500 eV and Γ. They were interpolated to 4×4×4 wavevectors, with the long-ranged forces of the Born charges. A mode's diffusivity sums its couplings to the others by the heat flux, and we gave that sum's delta function a Gaussian's standard deviation of 1.5 meV, which is four spacings of the lower half of the modes. The modes have Bose–Einstein statistics, and the structure is frozen at every temperature. Anharmonicity, the long free paths of sound waves, any electrons' heat and a film's interfaces are left out.", "known_error": "It usually reads low, and it failed its check on films. For about 55 bulk oxide glasses at room temperature, it gave a median 0.8 of the measured value, and 0.65 to 1.1 for eight in ten. About a quarter of those were measured as diffusivities, which we multiplied by our own heat capacities. For 19 oxide and nitride films the median was 0.8 too, but that range was 0.5 to 1.6, and it predicted the changes between one laboratory's films no better than assuming none. In–Zn and In–Ga–Zn oxides read 0.45 to 0.75, and no oxide of Hf or Zr could be checked. Other temperatures are nearly unchecked, and the cold values can be much lower still, as Si₃N₄'s was at 100 K.", "at_300_k_w_per_m_k": 1.05, "along_x_y_and_z_at_300_k_w_per_m_k": [1.06, 0.992, 1.09], "by_temperature_w_per_m_k": {"100 K": 0.415, "150 K": 0.642, "200 K": 0.818, "250 K": 0.95, "300 K": 1.05, "400 K": 1.17, "500 K": 1.25, "600 K": 1.29}}, "dielectric_response": {"method": "Perturbation theory in r²SCAN+rVV10 by our DFT code, on a shifted 2×2×2 mesh, with the ions' part from the harmonic modes at Γ. One soft mode can dominate that part in a cell.", "known_error": "These weren't themselves checked against measurements. In 356 oxide cells both constants were a median 2% above those of a method in VASP, whose static constant erred by about 25% against measured oxides. That one was 1.6 to 1.8 times too high for five of nine films with much La or Zr, and only 0.4 to 0.6 of the four highest measured constants, those of Nb₂O₅, SrTa₂O₆, LaLuO₃ and a bismuth borate.", "electronic_dielectric_constant": 3.02, "static_dielectric_constant": 10.4, "mean_born_charges_e": {"Al": 2.83, "Hf": 4.47, "O": -1.93, "Si": 3.39, "Zr": 4.6}}, "run_times": ["r²SCAN+rVV10 relaxation, perturbation theory with a field and Allen–Feldman sums in our DFT code (99 atoms): 411 s on 16 vCPUs (AMD EPYC)."]}